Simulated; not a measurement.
{"defect": "a vacancy of O", "place": "0.4 Å into the amorphous SiO₂ from interface 1, strained Si₀.₅Ge₀.₅(001) under SiO₂", "stack": "SiO₂ on strained Si₀.₅Ge₀.₅(001)", "series": ["the O vacancy in a stack of SiO₂ on strained Si₀.₅Ge₀.₅(001), by its depth at interface 1, strained Si₀.₅Ge₀.₅(001) under SiO₂"], "model": "The clean cell has 208 atoms and is 10.9 × 10.9 Å in the plane. It repeats 18 Å of Si₀.₅Ge₀.₅ and 12 Å of amorphous SiO₂, with no vacuum. In the plane the Si₀.₅Ge₀.₅ has r²SCAN's lattice constant of Si (a = 5.444 Å). The alloy is ordered, but its atoms that bond to the film's anions are all Si, and so are those that bear H. Its band edges are those of a 16-atom cell, which in r²SCAN lay within 0.06 eV (about 10% of the gap) of the mean of six random 64-atom ones. The film is one small, fully bonded network of about 2.2 g/cm³, which stands in for the glass. The channel's atoms with one, two and three bonds to O number 2, 5 and 2 at interface 1, and 2, 5 and 0 at interface 2. The cell has the bonds of a model of SiO₂ on Si(001). That is one of 48 networks that were annealed by switching bonds under a model of springs, with six H atoms on chosen sorts of site. The learned potential PET-MAD relaxed the lowest, and r²SCAN chose among eight for a low energy, a clean gap, a small field in the channel and a usual density. The cell was aged until 47 anneals and pushes with PET-MAD proposed nothing that r²SCAN put 0.01 eV lower. r²SCAN then relaxed its atoms and its period. A real interface has many local structures, and this is only one. The disorder of so small a cell leaves a built-in field of about 0.5 V/nm in the film, in HSE06, which shifts its levels with depth.", "method": "Plane-wave PAW DFT in our DFT code, with waves that fade out about a cutoff of 510 eV and end at 561, the one k-point (¼, ¼, ¼) and 0.01 eV of Gaussian smearing. The meta-GGA r²SCAN and the screened hybrid HSE06 each relaxed all the atoms, at a fixed lattice. The learned potential PET-MAD, which knows no charge, relaxed 46 starts near this site and proposed 16 forms. Rough neutral single points, and then the relaxed states' orbitals, suggested which charges could be stable with the Fermi level between about -1.6 and 2.5 eV on HSE06's scale below. No charge past ±4 was tried, nor past ±2 in a cell that differs from the clean one only by an O atom or an added H. r²SCAN relaxed the likeliest forms, and some that were built by rule, with the charge +2, +1 or 0. In each charge that it held, it also relaxed any new form among the lowest two that another learned potential found from those forms and 32 or more distortions. That search had two rounds, whose starts and forms are counted together, repeats included. The second had more and other distortions, and handed up to twice as many forms to r²SCAN. HSE06 relaxed the lowest of them and further starts, with the charge +2, +1 or 0. Each charge's lowest state was then solved again, in every functional, with a free spin and a search for lower electronic states. A charge counts only if it stays at the defect. Its periodic images are removed by this study's own solution of Komsa and Pasquarello's model, with a Gaussian charge and a fitted dipole between layers of calculated permittivity, lined up at the far atoms. As a check, HSE06 relaxed each state again in a cell of twice the area, without that search. A layer's band edges are calculated apart, in the same functional on a k-mesh, and lined up by the potential at its inner atoms. They are the bulk material's, and lack a thin layer's confinement, though a monolayer's are those of the lone sheet. A crystal's have r²SCAN's shift from spin–orbit coupling, which nothing else has, and a glass's lie in the tails of its bands. No energy has vibrations or temperature.", "known_errors": "Against 10 measured levels of dangling bonds at Si and SiC under SiO₂, HSE06 was 0.58 eV off on average (28% of the gap). That failed our check, as it did no better between like cases than predicting no change. On Si its +1/0 levels were on average 0.31 eV too low (28%), and its 0/−1 levels 0.13 eV too high (12%). On SiC those of a C adatom over a second-layer C, which may not be the measured centre, were 2.01 eV too high (62%). Against 46 measured levels of main-group defects in bulk crystals, placed in the middle of such stacks' channels, HSE06 gave a value for 43, and was 0.13 eV off on average (7% of the gap). That missed our marks, but beat predicting no change between like cases. Against 24 measured levels of transition metals placed likewise, HSE06 was 0.18 eV off on average (13% of the gap). That passed our check. Against 9 measured levels in insulators, which are less surely assigned, HSE06 gave a value for 7, and was 0.54 eV off on average (8% of the insulator's calculated gap), mostly too low. That missed our marks, but beat predicting no change between like cases. Against 36 measured valence offsets at insulators, HSE06 was 0.73 eV off on average (36% of their size), mostly too low. That missed our marks, but beat predicting no change between like cases. HSE06's isotropic hyperfine couplings were a median of 22% from 9 measured ones. That missed our marks, but beat predicting no change between like cases. This stack's HSE06 barrier for electrons from Si₀.₅Ge₀.₅ into amorphous SiO₂, as a mean over its interfaces, is 0.70 eV (23%) under one laboratory's measurement. A 4×4 k-mesh moved r²SCAN's formation energies of seven defects by up to 0.03 eV (about 1%) in a stack on Si that is 12 Å wide, and a Si vacancy's by 0.18 eV (about 5%) in one of 11 Å. The search for forms had one round unless the method says two, and it can miss a lower one, above all in a glass. After one round, a harder search put some charge over 0.1 eV lower in r²SCAN in 18 of 70 random defects, by 0.55 eV on average (19% of those formation energies) and up to 1.3. After two, a third round did so in 8 of 50 others, by 0.47 eV on average (23% of those formation energies) and up to 1.0. A state with fewer than two unpaired electrons had our DFT code's light search for lower electronic states, and its standard one lowered none of 180 such states. In 139 defects, VASP's r²SCAN levels on the same structures differed by 0.02 eV on average (0.8% of the first layer's HSE06 gap).", "notes": ["The defect may have further levels in its own layer's wider gap, since a charge whose orbital lies in the bands of Si₀.₅Ge₀.₅ can't be kept on it here.", "At a level outside the gap of Si₀.₅Ge₀.₅, one of the two charges would in time give its carrier to those bands. It stays at the defect here, since this thin cell's gap is wider or its own atoms hold it."], "conventions": "Edges, levels and orbitals count from each functional's own valence edge of Si₀.₅Ge₀.₅, where that layer comes nearest to the defect. A formation energy has the Fermi level there, and exchanges atoms with O₂ molecules. Atoms keep their numbers in the clean stack. The near atoms' places count from the defect's centre, with z across the layers. Each is at its periodic image nearest that, so a bond may cross the cell's edge. An IAO charge is an atom's charge in our DFT code's intrinsic atomic orbitals. A distortion includes any shift of whole layers against each other, which so small a cell can exaggerate.", "the_site_in_the_clean_stack_in_HSE06": {"atoms": [{"atom": "O203", "bonds_angstrom": ["Si 1.610", "Si 1.627"], "bond_angles_degrees": [153.9], "iao_charge": -0.91}], "distances_between_its_neighbours_angstrom": [3.15]}, "band_edges_eV": {"HSE06": {"Si₀.₅Ge₀.₅": {"valence": 0.0, "conduction": 0.74}, "amorphous SiO₂": {"valence": -4.02, "conduction": 3.46}}, "HISS": {"Si₀.₅Ge₀.₅": {"valence": 0.0, "conduction": 0.98}, "amorphous SiO₂": {"valence": -4.56, "conduction": 3.99}}, "TASK": {"Si₀.₅Ge₀.₅": {"valence": 0.0, "conduction": 0.72}, "amorphous SiO₂": {"valence": -3.83, "conduction": 4.67}}, "r²SCAN": {"Si₀.₅Ge₀.₅": {"valence": 0.0, "conduction": 0.42}, "amorphous SiO₂": {"valence": -3.4, "conduction": 2.96}}, "G₀W₀ from HSE06, in the bulk crystal, on HSE06's scale, with no like correction to the defect's levels": {"known_error": "G₀W₀'s edges aren't shown to be better than the hybrids'. It has no vertex terms or vibrations, its gap of Si is 1.41 eV, or 26% over the 1.12 measured at room temperature, and a start from r²SCAN made seven crystals' gaps 6 to 15% narrower.", "Si₀.₅Ge₀.₅": {"valence": -0.55, "conduction": 0.43}}}, "lowest held charges as the Fermi level rises through the gap of Si₀.₅Ge₀.₅": {"HSE06": ["0"], "HISS": ["0"], "TASK": ["0"], "r²SCAN": ["0"]}, "charge_transition_levels": [{"charges": "+2/+1", "eV": {"HSE06": -0.11, "HISS": -0.04, "TASK": -0.28, "r²SCAN": -0.36}, "against Si₀.₅Ge₀.₅": {"under the valence edge": ["HSE06", "HISS", "TASK", "r²SCAN"]}, "in_HSE06": {"both_charges_can_be_the_lowest": false, "note": "The two charges differ in their bonds, so the distortion and any relaxation energy include that rebonding, which may have a barrier.", "from the edges of Si₀.₅Ge₀.₅, eV": {"over_valence": -0.11, "under_conduction": 0.85}, "from the edges of amorphous SiO₂, eV": {"over_valence": 3.9, "under_conduction": 3.57}, "at the fixed atoms of charge +2": {"vertical_level_eV": 0.33, "relaxation_energy_eV": 0.45}, "eV in a cell of twice the area": -0.28}}, {"charges": "+2/0", "eV": {"HSE06": -1.56, "HISS": -1.44, "TASK": -1.93, "r²SCAN": -1.74}, "against Si₀.₅Ge₀.₅": {"under the valence edge": ["HSE06", "HISS", "TASK", "r²SCAN"]}, "in_HSE06": {"both_charges_can_be_the_lowest": true, "mass_weighted_distortion_angstrom_root_u": 12.4, "note": "The two charges differ in their bonds, so the distortion and any relaxation energy include that rebonding, which may have a barrier.", "from the edges of Si₀.₅Ge₀.₅, eV": {"over_valence": -1.56, "under_conduction": 2.29}, "from the edges of amorphous SiO₂, eV": {"over_valence": 2.46, "under_conduction": 5.01}, "eV in a cell of twice the area": -1.54}}, {"charges": "+1/0", "eV": {"HSE06": -3.0, "HISS": -2.85, "TASK": -3.58, "r²SCAN": -3.12}, "against Si₀.₅Ge₀.₅": {"under the valence edge": ["HSE06", "HISS", "TASK", "r²SCAN"]}, "in_HSE06": {"both_charges_can_be_the_lowest": false, "mass_weighted_distortion_angstrom_root_u": 18.5, "note": "The two charges differ in their bonds, so the distortion and any relaxation energy include that rebonding, which may have a barrier.", "from the edges of Si₀.₅Ge₀.₅, eV": {"over_valence": -3.0, "under_conduction": 3.74}, "from the edges of amorphous SiO₂, eV": {"over_valence": 1.01, "under_conduction": 6.46}, "at the fixed atoms of charge +1": {"vertical_level_eV": 0.7, "relaxation_energy_eV": 3.71}, "eV in a cell of twice the area": -2.8}}], "U = E(q+1) + E(q−1) − 2E(q), in eV, by q": {"+1": {"HSE06": -2.89, "HISS": -2.81, "TASK": -3.3, "r²SCAN": -2.76}}, "charge_states": [{"charge": "+2", "formation_energy_eV": {"HSE06": 7.94, "HISS": 8.14, "r²SCAN": 8.51}, "in_HSE06": {"net_spin_moment_mu_B": 0, "atoms": [{"atom": "Si123", "bonds_angstrom": {"O171": 1.553, "O188": 1.553, "O152": 1.558}, "bond_angles_degrees": [117.2, 118.5, 124.1], "iao_charge": 1.87, "iao_charge_in_the_clean_stack": 1.83}, {"atom": "Si98", "bonds_angstrom": {"O208": 1.623, "Ge95": 2.253, "Si90": 2.295}, "bond_angles_degrees": [110.7, 119.1, 130.2], "iao_charge": 0.71, "iao_charge_in_the_clean_stack": 1.08}], "distances_across_the_defect_angstrom": {"Si123–Si98": 4.24}, "largest_move_of_a_host_atom_angstrom": {"within 5 Å": 0.6, "beyond": 0.22}, "localised_orbitals": [{"eV": 0.24, "spin": "both", "filling": 0.0, "share_on_the_near_atoms": 0.5, "largest_shares": {"Si98": 0.21, "Ge95": 0.11, "Ge79": 0.06, "Ge84": 0.06}}], "included_correction_for_periodic_images_eV": 0.24, "near_atoms_angstrom": {"O188": [0.58, -0.66, 1.94], "Si123": [1.8, -0.72, 0.99], "Si98": [-0.99, 0.8, -1.82], "O208": [-1.94, 1.67, -0.84], "O171": [1.94, -1.97, 0.08], "O152": [2.77, 0.51, 0.94], "Ge95": [1.07, 1.58, -2.32], "O108": [-2.65, -1.29, -1.0], "Si127": [-0.4, -1.56, 2.96], "Si90": [-2.09, -1.06, -2.58], "O157": [-1.86, -0.96, 2.81], "O200": [-0.2, 3.57, 1.46], "Ge103": [2.04, 3.22, -0.76], "Si101": [2.38, -2.87, -1.29], "O172": [-0.34, -3.08, 2.44], "Si125": [3.14, 2.14, 1.14], "Si85": [2.07, 0.08, -3.94]}}, "change of HSE06's formation energy in a cell of twice the area, eV": 0.03, "higher_forms_without_the_electronic_search": {"HSE06": [{"eV_higher": 0.12, "net_spin_moment_mu_B": 0, "new_bonds_angstrom": {"Si123–O173": 1.9}}], "r²SCAN": [{"eV_higher": 0.12, "net_spin_moment_mu_B": 0, "new_bonds_angstrom": {"Si123–O173": 1.9}}]}}, {"charge": "+1", "formation_energy_eV": {"HSE06": 7.83, "HISS": 8.1, "r²SCAN": 8.15}, "in_HSE06": {"net_spin_moment_mu_B": 1, "atoms": [{"atom": "Si123", "bonds_angstrom": {"O171": 1.58, "O152": 1.596, "O188": 1.602, "O173": 1.92}, "bond_angles_degrees": [101.1, 102.4, 106.9, 109.4, 117.5, 119.8], "iao_charge": 1.81, "iao_charge_in_the_clean_stack": 1.83}, {"atom": "Si98", "bonds_angstrom": {"O208": 1.657, "Si90": 2.295, "Ge95": 2.32}, "bond_angles_degrees": [105.0, 109.3, 114.7], "iao_charge": 0.54, "iao_charge_in_the_clean_stack": 1.08}], "distances_across_the_defect_angstrom": {"Si123–Si98": 4.64}, "new_bonds_angstrom": {"Si123–O173": 1.92}, "largest_move_of_a_host_atom_angstrom": {"within 5 Å": 1.57, "beyond": 0.7}, "hirshfeld_spins": {"Si98": 0.56}, "hyperfine_couplings_MHz": [{"atom": "Si98", "isotope": "Si-29", "isotropic": -431.5, "principal_values": [-557.7, -370.0, -366.7]}, {"atom": "O208", "isotope": "O-17", "isotropic": -37.3, "principal_values": [-51.1, -30.8, -30.0]}, {"atom": "Si90", "isotope": "Si-29", "isotropic": -15.7, "principal_values": [-30.7, -9.8, -6.7]}, {"atom": "Ge95", "isotope": "Ge-73", "isotropic": -18.4, "principal_values": [-25.4, -15.3, -14.5]}], "localised_orbitals": [{"eV": -0.84, "spin": "up", "filling": 1.0, "share_on_the_near_atoms": 0.43, "largest_shares": {"Si98": 0.24, "Ge95": 0.06, "Si90": 0.04, "Ge84": 0.04}}, {"eV": 0.75, "spin": "down", "filling": 0.0, "share_on_the_near_atoms": 0.62, "largest_shares": {"Si98": 0.34, "Si90": 0.08, "Ge95": 0.07}}], "included_correction_for_periodic_images_eV": 0.09, "near_atoms_angstrom": {"Si98": [-0.81, 0.47, -1.2], "O208": [-1.92, 1.59, -0.7], "O188": [1.18, -1.06, 2.22], "Ge95": [0.86, 1.54, -2.4], "O171": [2.33, -2.06, 0.17], "O157": [-1.6, -0.79, 2.59], "Si123": [2.59, -1.21, 1.47], "O108": [-2.82, -1.39, -0.94], "Si90": [-2.02, -1.07, -2.4], "Si127": [-0.22, -1.58, 2.93], "O152": [3.28, 0.22, 1.36], "Ge103": [2.09, 2.93, -0.74], "O200": [-0.1, 3.52, 1.5], "O172": [-0.45, -3.12, 2.44], "Si125": [3.29, 1.89, 1.23], "Si101": [2.48, -2.9, -1.26], "Si85": [2.02, 0.08, -3.93], "O173": [3.94, -2.26, 2.33]}}, "change of HSE06's formation energy in a cell of twice the area, eV": -0.13}, {"charge": "0", "formation_energy_eV": {"HSE06": 4.82, "HISS": 5.25, "r²SCAN": 5.03}, "in_HSE06": {"net_spin_moment_mu_B": 0, "atoms": [{"atom": "Si123", "bonds_angstrom": {"O188": 1.623, "O171": 1.633, "O152": 1.645, "Ge95": 2.414}, "bond_angles_degrees": [101.0, 104.7, 106.2, 112.9, 116.1, 116.2], "iao_charge": 1.49, "iao_charge_in_the_clean_stack": 1.83}, {"atom": "Si98", "bonds_angstrom": {"O208": 1.661, "Ge95": 2.295, "Si90": 2.338, "Ge84": 2.414}, "bond_angles_degrees": [100.9, 105.2, 107.0, 112.1, 115.2, 116.0], "iao_charge": 0.58, "iao_charge_in_the_clean_stack": 1.08}, {"atom": "Ge84", "bonds_angstrom": {"Si76": 2.366, "Si92": 2.372, "Si98": 2.414, "Ge79": 2.441}, "bond_angles_degrees": [92.7, 100.0, 102.1, 107.7, 112.8, 140.2], "iao_charge": -0.15, "iao_charge_in_the_clean_stack": -0.05}, {"atom": "Ge95", "bonds_angstrom": {"Si98": 2.295, "Si123": 2.414, "Ge103": 2.449, "Si85": 2.478}, "bond_angles_degrees": [94.0, 97.6, 109.2, 115.7, 120.5, 120.6], "iao_charge": -0.21, "iao_charge_in_the_clean_stack": -0.16}], "distances_across_the_defect_angstrom": {"Si123–Si98": 3.99}, "new_bonds_angstrom": {"Ge84–Si98": 2.41, "Ge95–Si123": 2.41}, "broken_bonds_angstrom": {"Ge84–Ge95": 3.79}, "largest_move_of_a_host_atom_angstrom": {"within 5 Å": 1.4, "beyond": 0.37}, "included_correction_for_periodic_images_eV": 0.0, "near_atoms_angstrom": {"O188": [0.5, -0.5, 1.53], "Si123": [1.73, -0.41, 0.47], "Ge95": [1.31, 0.89, -1.53], "Si98": [-0.89, 1.09, -2.14], "O208": [-1.89, 1.74, -0.99], "O171": [2.12, -1.96, 0.15], "Si127": [-0.26, -1.41, 2.64], "O108": [-2.62, -1.23, -1.1], "O152": [2.89, 0.5, 1.2], "O157": [-1.79, -0.93, 2.68], "Si90": [-2.0, -0.91, -2.62], "O172": [-0.2, -2.98, 2.23], "Ge103": [2.11, 3.05, -0.68], "O200": [-0.2, 3.57, 1.46], "Si101": [2.43, -2.86, -1.19], "Si125": [3.26, 2.1, 1.24], "Si85": [2.04, 0.06, -3.74], "Ge84": [-0.96, 2.64, -3.99], "Si92": [-2.25, 4.21, -2.76], "Si76": [-2.27, 1.39, -5.52], "Ge79": [0.51, 4.09, -5.29]}}, "change of HSE06's formation energy in a cell of twice the area, eV": 0.07, "higher_forms_without_the_electronic_search": {"HSE06": [{"eV_higher": 0.16, "net_spin_moment_mu_B": 0, "new_bonds_angstrom": {"Si98–Si123": 2.46}}], "r²SCAN": [{"eV_higher": 0.12, "net_spin_moment_mu_B": 0, "new_bonds_angstrom": {"Si98–Si123": 2.46}}, {"eV_higher": 0.41, "net_spin_moment_mu_B": 0, "new_bonds_angstrom": {"Si90–Ge95": 2.46, "Si98–Ge103": 2.48, "Si98–Si123": 2.45}, "broken_bonds_angstrom": {"Si90–Si98": 3.7, "Ge95–Ge103": 3.83}}, {"eV_higher": 3.14, "net_spin_moment_mu_B": 0, "new_bonds_angstrom": {"Si123–O173": 1.97}}]}}], "to_add_to_HSE06's_formation_energies_eV": {"with O from amorphous SiO₂ that is in equilibrium with the element Si": -4.29}, "agreement_of_the_functionals": {"formation_energies_of_one_sign": "3 of 3"}, "run_times": ["r²SCAN relaxation in our DFT code, 15 runs (207 to 208 atoms): 57 to 389 s each on 16 vCPUs (AMD EPYC, Intel Xeon, Intel Xeon 6975P-C).", "search of the defect's forms with the learned potential PET-MAD, 2 runs (207 atoms): 138 to 182 s each on 16 vCPUs (Intel Xeon).", "r²SCAN single point with a search for lower states in our DFT code, 4 runs (207 to 208 atoms): 100 to 188 s each on 16 vCPUs (AMD EPYC).", "r²SCAN rough single points on the proposed forms in our DFT code, 3 runs (207 atoms): 82 to 127 s each on 16 vCPUs (AMD EPYC, AMD EPYC 9755).", "relaxations with a learned potential, and not DFT, 6 runs (207 atoms): 4 to 10 s each on one shared H100.", "r²SCAN relaxation in our DFT code, 2 runs (207 to 208 atoms): 11 to 30 s each on one H100.", "r²SCAN single point with a search for lower states in our DFT code (207 atoms): 11 s on one H100.", "HSE06 relaxation in our DFT code (208 atoms): 292 s on 16 vCPUs (AMD EPYC).", "HSE06 single point with a search for lower states in our DFT code (208 atoms): 31 s on one H200.", "HSE06 relaxation in our DFT code, 9 runs (207 to 415 atoms): 16 to 74 s each on one H100.", "HSE06 single point with a search for lower states in our DFT code, 5 runs (207 atoms): 34 to 46 s each on one H100.", "HISS single point with a search for lower states in our DFT code, 4 runs (207 to 208 atoms): 50 to 64 s each on one H100.", "TASK single point with a search for lower states in our DFT code, 3 runs (207 atoms): 12 to 20 s each on one H100.", "TASK single point with a search for lower states in our DFT code (208 atoms): 99 s on 16 vCPUs (AMD EPYC).", "HSE06 relaxation in our DFT code (416 atoms): 37 s on one H200."]}